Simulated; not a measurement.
{"formula": "Co2Pd6Cu", "space_group": "P-6m2", "property": "relaxed structure and formation energy", "method": {"name": "r²SCAN", "program": "dft", "known_error": "On magnetic metals in our tests, it missed measured formation enthalpies by 0.08 eV per atom and volumes by 2% on average. Its competing phases and elements may have used any of our builds. Put on one zero, their energies agreed within 0.13 meV per atom in nine of ten, but about one magnetic run in fifty ended in another state."}, "notes": ["A learned potential took the relaxation's first steps, and DFT finished it. No distortion of lower symmetry was looked for, except any that an order of spins or orbitals brings, so the crystal may be unstable against one.", "The hull is built from a list of measured and predicted phases of these elements, in the same method. Most of those were relaxed by a learned potential and then loosely by DFT, which in a few left the potential's cell as it was.", "In our tests the cohesive energies of 22 transition metals missed by 0.4 eV per atom on average, and a compound carries its elements' errors in proportion.", "The states at the Fermi level are averaged over about 0.1 eV.", "A label such as Pd1 counts that element's sites, in the structure's order.", "The formation energy is relative to ferromagnetic fcc Co (lower in r²SCAN than its usual form), fcc Pd (ferromagnetic in r²SCAN, unlike the real metal; the moments lower that metal by about 10 meV per Pd atom) and fcc Cu.", "Our list of phases has no other structure of this formula, so none was compared.", "r²SCAN puts the magnetic metals Cr, Fe and Co too low in energy beside many of their compounds, so one that has been made can seem unstable, most of all where that element is among its competing phases. In our tests, the formation energies of CoSb, Co₂P, Zr₂Co, HfCo₂, FeGe, FeSi and Cr₃Si lay about 0.1 to 0.2 eV per atom above measured ones, but those of Pt's alloys with Cr or Fe (CrPt₃, FePt, FePt₃ and Fe₃Pt) lay about as far below.", "r²SCAN can give a metal moments that are too large, or that the real one lacks, and can choose the wrong order."], "values": {"formation_energy_eV_per_atom": 0.028, "energy_above_hull_meV_per_atom": 74, "cohesive_energy_eV_per_atom": 4.19, "band_gap_eV": 0.0, "states_at_fermi_level_per_eV_per_atom": 0.84, "unenhanced_sommerfeld_coefficient_mJ_per_K2_per_mol_of_atoms": 1.97, "density_g_per_cm3": 10.77, "volume_Å3_per_atom": 14.04, "magnetic_order": "antiferromagnetic", "kind_of_order_is_decided_in_this_method": true, "net_moment_μB_per_formula_unit": 0.0, "dimensions_of_bonding": 3, "is_polar": false, "nearest_neighbours_Å": {"Co–Pd": 2.6, "Pd–Cu": 2.63}, "neighbours": {"Co": "6 Pd at 2.60 Å and 6 Co at 2.70 Å [anticuboctahedron]", "Pd1": "3 Cu at 2.63 Å and 9 Pd (6 at 2.70 and 3 at 2.84 Å) [anticuboctahedron]", "Pd2": "3 Co at 2.60 Å and 9 Pd (6 at 2.70 and 3 at 2.84 Å) [anticuboctahedron]", "Pd3": "3 Co at 2.60 Å and 7 Pd at 2.70 Å", "Cu": "6 Pd at 2.63 Å and 6 Cu at 2.70 Å [anticuboctahedron]"}, "lowest_mixture_of_other_formulas": [{"formula": "CoPd2", "space_group": "I4/mmm", "share_of_atoms": 0.611, "formation_energy_eV_per_atom": -0.025, "structure_is_from": "Alexandria"}, {"formula": "PdCu", "space_group": "Pm-3m", "share_of_atoms": 0.222, "formation_energy_eV_per_atom": -0.124, "structure_is_from": "the Materials Project"}, {"formula": "CoPd8", "space_group": "I4/mmm", "share_of_atoms": 0.167, "formation_energy_eV_per_atom": -0.021, "structure_is_from": "OQMD"}], "energy_above_that_mixture_meV_per_atom": 74}, "structure": {"cell": {"a": 2.703, "c": 19.969}, "sites": [["Co", "2g", 0, 0, 0.3284], ["Pd", "2g", 0, 0, 0.1058], ["Pd", "2h", "1/3", "2/3", 0.2245], ["Pd", "2h", "1/3", "2/3", 0.4323], ["Cu", "1c", "1/3", "2/3", 0]], "relaxed_in": "r²SCAN", "before_relaxation": {"source": "a calculated one from the Alexandria database", "space_group": "P-6m2", "cell": {"a": 2.748, "c": 19.916}, "sites": [["Co", "2g", 0, 0, 0.3296], ["Pd", "2g", 0, 0, 0.1072], ["Pd", "2h", "1/3", "2/3", 0.2264], ["Pd", "2h", "1/3", "2/3", 0.4328], ["Cu", "1c", "1/3", "2/3", 0]]}}, "run_times": {"relaxation_and_ground_state": ["The learned potential PET-OMat, first guess at the structure, which DFT may not use (9 atoms): 6 s on 4 vCPUs (AMD EPYC).", "r²SCAN single point, 7 runs (9 atoms): from 27 s (450 k-points, light settings) to 1.7 min (972 k-points, spin-polarised) on 4 vCPUs (Intel Xeon), summing to 6.0 min.", "r²SCAN single point, 8 runs (spin-polarised): from 29 s (18 atoms, 225 k-points, light settings) to 3.8 min (36 atoms, 128 k-points, light settings) on 16 vCPUs (Intel Xeon), summing to 9.4 min.", "r²SCAN relaxation, 3 runs (spin-polarised): from 30 s (9 atoms, 392 k-points, 6 steps) to 76 s (18 atoms, 648 k-points, 4 steps) on 16 vCPUs (Intel Xeon), summing to 2.5 min.", "r²SCAN single point, 4 runs (spin-polarised): from 84 s (18 atoms, 256 k-points, light settings) to 11 min (36 atoms, 128 k-points, light settings) on 16 vCPUs (Intel Xeon), summing to 17 min.", "r²SCAN relaxation, 2 runs (18 atoms, spin-polarised): 5.2 min (352 k-points, 3 steps) and 8.9 min (140 k-points, 6 steps) on 16 vCPUs (Intel Xeon).", "r²SCAN single point with band energies (9 atoms, 1,296 k-points, bands at 231 k-points, spin-polarised): 70 s on 16 vCPUs (Intel Xeon).", "Together these used 12 vCPU-hours."]}}